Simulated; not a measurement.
{"formula": "Sr2MnTiO6", "space_group": "P4/mmm", "property": "altermagnetism and spin splitting", "method": {"name": "r²SCAN+U (U = 1.7 eV on Mn and 1.4 eV on Ti)", "program": "dft", "known_error": "Its classing of a given order agreed with a second analysis for all 137 antiferromagnets in our tests, so it is as sure as the calculated order and structure."}, "notes": ["In the calculated order, spins are opposed in all of the Mn–Mn pairs at 3.86 Å and in none at 5.46 Å. The real crystal's pattern can be another.", "The remaining notes are on the crystal's structure and ground state.", "In our tests on oxides, the gap in r²SCAN with a U missed measured ones by 0.5 eV on average, and was about as often too wide as too narrow.", "r²SCAN+U can choose the wrong magnetic order, or give one to a crystal that really has none."], "values": {"is_altermagnet": false, "largest_spin_moment_within_a_sphere_μB": 2.53}, "structure": {"cell": {"a": 3.859, "c": 7.701}, "sites": [["Sr", "2g", 0, 0, 0.2441], ["Mn", "1c", 0.5, 0.5, 0], ["Ti", "1d", 0.5, 0.5, 0.5], ["O", "2e", 0, 0.5, 0.5], ["O", "2f", 0, 0.5, 0], ["O", "2h", 0.5, 0.5, 0.2444]], "relaxed_in": "r²SCAN+U (U = 1.7 eV on Mn and 1.4 eV on Ti)", "starting_structure": "a calculated one from the Materials Project"}, "ground_state": {"method": "r²SCAN+U", "program": "dft", "energy_above_hull_meV_per_atom": 21, "magnetic_order": "antiferromagnetic"}, "notes_on_the_results": {"notes": ["It isn't an altermagnet, since a translation takes one spin's atoms to the other's, which makes the two spins' bands the same at every k-point. None of the orders that were searched is one.", "The remaining notes are on the crystal's structure and ground state.", "The crystal lies 21 meV per atom above another structure of this formula, one from the Materials Project in space group Fm-3m."]}}